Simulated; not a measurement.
{"formula": "ScCoIr", "space_group": "Imma", "property": "electric field gradients and quadrupole couplings", "method": {"name": "r²SCAN", "program": "dft", "known_error": "These runs use the DFT code's usual PAW data, as the ground state did."}, "notes": ["The gradients are for atoms at rest. Vzz is the tensor's principal value of largest size. A coupling is the size of eQVzz/h, for the isotope's tabulated quadrupole moment Q (Stone, IAEA, INDC(NDS)-0833, 2021).", "Spin–orbit coupling is left out, which can move the gradients at and beside Ir. In our tests it moved some heavy elements' by next to nothing, and Bi's in Bi₂Se₃ by over half.", "The gradients are those of the magnetic state, whose order, uneven filling of the orbitals or slight distortion can give a site a gradient or an asymmetry that the structure's symmetry forbids. Where it makes a site's atoms differ, the largest is given. An NQR line leaves out the hyperfine field of that order, which would split it.", "The remaining notes are on the crystal's structure and ground state.", "r²SCAN puts the magnetic metals Cr, Fe and Co too low in energy beside many of their compounds, so one that has been made can seem unstable, most of all where that element is among its competing phases.", "r²SCAN can give a metal moments that are too large, or that the real one lacks, and can choose the wrong order."], "caution": "Some of these results are doubtful; see the notes after them.", "structure": {"cell": {"a": 4.819, "b": 5.419, "c": 6.997}, "sites": [["Sc", "4e", 0, 0.25, 0.6192], ["Co", "4c", 0.25, 0.25, 0.25], ["Ir", "4a", 0, 0, 0]], "relaxed_in": "r²SCAN", "starting_structure": "a calculated one from the Alexandria database"}, "values": {"sites": {"Sc": {"Vzz_1e21_V_per_m2": -0.9, "asymmetry": 0.8, "isotope": "45Sc", "quadrupole_coupling_size_MHz": 4.81, "highest_NQR_line_MHz": 0.96}, "Co": {"Vzz_1e21_V_per_m2": -4.55, "asymmetry": 0.7, "isotope": "59Co", "quadrupole_coupling_size_MHz": 46.2, "highest_NQR_line_MHz": 9.39}, "Ir": {"Vzz_1e21_V_per_m2": -30.8, "asymmetry": 0.2, "Vzz_axis": "at 46° to its shortest bond (to Co)", "isotope": "191Ir", "quadrupole_coupling_size_MHz": 607, "highest_NQR_line_MHz": 306}}}, "ground_state": {"method": "r²SCAN", "program": "dft", "energy_above_hull_meV_per_atom": 95, "magnetic_order": "ferromagnetic"}, "notes_on_the_results": {"notes": ["By Löwdin's projections in the DFT code, Ir's d orbitals hold 8.11 electrons, and dxy + dx²−y² − (dxz + dyz)/2 − dz² is +0.12, with z along the axis of Vzz. These counts move charge from anions to cations, so they compare only between sites with like neighbours, and to about 0.03 electron. A positive imbalance makes Vzz more positive, but uneven p orbitals, which aren't counted, often outweigh it.", "The gradient at Ir is less sure than the known error says.", "At Sc and Co, a coarser mesh of k-points may change the gradient by up to a quarter, or by 0.04 × 10²¹ V/m² where it is small."]}, "run_times": {"this_property": ["r²SCAN single point with electric field gradients (6 atoms, 4,320 k-points, spin-polarised): 60 s on 16 vCPUs (Intel Xeon).", "r²SCAN single point with electric field gradients on a coarser k-mesh as a check (6 atoms, 2,025 k-points, spin-polarised): 2.7 min on 4 vCPUs (Intel Xeon).", "r²SCAN single point (6 atoms, 10×10×10 k-mesh, spin-polarised): 51 s on 4 vCPUs (AMD EPYC).", "Together these used 30 vCPU-minutes."]}}